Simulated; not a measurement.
{"formula": "Mg2(SeO3)F2", "space_group": "Pnma", "property": "point defect", "of": {"defect": "Cl on O's site", "site": ["O", "4c", 0.163, 0.25, 0.1027]}, "method": {"name": "r²SCAN supercell at one k-point, searched from several starting structures in PBEsol, corrected for its size, and set against HSE06's band edges", "program": "VASP 6.6.1, with our DFT code for the band edges and the permittivity, and pydefect 0.10.1 for the correction"}, "notes": ["Charges from +1 to −1 were calculated, in a supercell of 128 atoms whose images lie 12.4 Å apart. There, at one mean-value k-point, away from Γ, VASP relaxed twelve defect structures with PBEsol, and then, with r²SCAN, the best at each charge that the defect held. A relaxation stops, often at its first step in the second functional, once it is predicted to gain under 4 meV more in the first or 8 meV in the second, and that gain is counted. One that runs out of steps may have up to 50 meV left. The size correction (after Kumagai and Oba) uses a static permittivity of 5.6 to 7.3 by axis. Of two sites it is on the one that is lowest at a charge of +1, by 0.93 eV in PBEsol. Its other charges were started only there, and on another site its levels may differ.", "The remaining notes are on the crystal's structure and ground state.", "The gap in r²SCAN is typically 20 to 30% too narrow, by our tests."], "caution": "Some of these results are doubtful; see the notes after them.", "structure": {"cell": {"a": 7.156, "b": 10.107, "c": 5.193}, "sites": [["Mg", "8d", 0.0938, 0.0629, 0.2469], ["Se", "4c", 0.3193, 0.25, 0.8477], ["O", "4c", 0.163, 0.25, 0.1027], ["O", "8d", 0.0407, 0.621, 0.4273], ["F", "8d", 0.159, 0.5417, 0.9251]], "relaxed_in": "r²SCAN", "starting_structure": "a guess, made by putting other elements into another crystal's structure, and relaxing or resizing it with learned potentials"}, "values": {"host_band_gap_eV": 6.81, "stable_charges": [1, 0, -1], "transition_levels": [{"charges": "+1/0", "above_valence_band_eV": 3.07, "below_conduction_band_eV": 3.74}, {"charges": "0/-1", "above_valence_band_eV": 4.33, "below_conduction_band_eV": 2.48}], "formation_energy_with_fermi_level_at_valence_band_top_eV": {"+1": -0.95, "0": 2.12, "-1": 6.45}, "formation_energy_with_fermi_level_in_mid_gap_eV": 2.12, "growth_for_these_energies": {"favours_the_defect": "most", "chemical_potentials_from_elements_at_0_K_eV": {"Cl": -1.2, "O": -1.61}, "in_equilibrium_with": ["Cl₂ gas at 1000 K and 1 bar", "elemental Se", "solid MgF₂ from the Materials Project", "solid MgO from the Materials Project"]}, "unpaired_electrons": {"+1": 0, "0": 1, "-1": 0}, "capture_of_a_carrier": {"charge_before": 1, "captures": "electron", "zero_phonon_line_eV": 3.74, "relaxation_energy_eV": 1.94, "mean_phonon_energy_meV": 53, "huang_rhys_factor": 36.9, "classical_barrier_to_nonradiative_capture_eV": 0.42, "emission_peak_if_radiative_eV": 1.8, "emission_width_at_300_K_eV": 0.86}}, "ground_state": {"method": "r²SCAN", "program": "our DFT code", "energy_above_hull_meV_per_atom": 0, "magnetic_order": "none"}, "notes_on_the_results": {"notes": ["Aligned by the mean electrostatic potential, HSE06's valence-band top lies 0.65 eV below r²SCAN's, and its conduction-band bottom 0.42 eV above r²SCAN's, whose gap is 5.74 eV with the supercell's settings. Unless it is said below, a deep level stays put while those edges move, so its depth changes by that edge's shift.", "At a charge of +1, it has 2 Mg at 2.38 Å and 1 Se at 2.52 Å, where O had 1 Se at 1.73 Å and 2 Mg at 2.09 Å, and lies 0.3 Å off the site, and one Se atom has moved 0.8 Å away from the defect's site. At a charge of 0, with one unpaired electron and 56% of the atoms' spin on one Se, it has 2 Mg at 2.32 Å and 1 Se at 2.73 Å, where O had 1 Se at 1.73 Å and 2 Mg at 2.09 Å, and lies 0.5 Å off the site, and one Se atom has moved 0.7 Å away from the defect's site. At a charge of −1, it has 2 Mg at 2.28 Å, where O had 1 Se at 1.73 Å and 2 Mg at 2.09 Å (of which 1 Se is now 2.97 Å away), and lies 0.6 Å off the site, and one Se atom has moved 0.9 Å away from the defect's site.", "At a charge of +1 the defect can capture an electron from the conduction-band bottom, which frees 3.74 eV. The atoms then move, by 4.2 amu^½ Å in mass-weighted distance, and give 1.94 eV to phonons, so the emission peaks at 1.80 eV. Of that relaxation, 0.35 eV is the correction for the cell's size, mostly for the ions' polarisation beyond it. The motion and its forces are only those within the cell. By the forces that set off that motion, the phonons' mean energy is 53 meV, and so the Huang–Rhys factor is 37. That makes the band 0.75 eV wide at half its height in the cold, and 0.86 eV at 300 K. The two states' parabolas cross 0.42 eV up, which is the classical barrier to capture without light. Any error in HSE06's gap passes into these energies. Stiff modes rule the phonons' mean energy, so the Huang–Rhys factor is a lower bound. The electron is taken from its band's edge, though by this method it first traps itself in this crystal, by 1.47 eV, which would lower the zero-phonon line by as much. In our tests in GaN, this method's emission peaks were 0.15 to 0.9 eV too low.", "Cl₂, F₂ and O₂ are taken as no richer than at 1000 K and 1 bar, and all else is at 0 K. With the Fermi level less than 0.95 eV above the valence-band top, or less than 0.36 eV below the conduction-band bottom, its energy is below zero, so it would form until it had pushed the Fermi level back. The supercell's shape and volume were held, and the strain around this Cl reaches its images, so the formation energies may be too high or too low.", "Only the nearest neighbours are listed, so longer bonds may be left out. HSE06 often makes so wide a gap too narrow, by a few tenths of an eV or, in the widest, by over 2 eV, so levels may lie further from one edge or both than is given, and one just inside the true gap may be missed. The edges' error also passes into the formation energies of charged states, and of those with a shallow or localised carrier."], "on_the_method": {"known_error": "Twenty donors' levels were 0.15 eV from measured ones on average, but the seven deeper than 0.1 eV were 0.4 off and the worst 1.4; formation energies were 0.5 eV off for Schottky and Frenkel pairs, nearly all in halides, and a like calculation of neutral oxygen vacancies was 0.8 eV off."}}, "run_times": {"this_property": ["Our DFT code, r²SCAN single point (32 atoms, 36 k-points): 8 s on 4 vCPUs (AMD EPYC).", "Our DFT code, HSE06 single point with band energies (32 atoms, 18 k-points, bands at 4 k-points): 2.4 min on 16 vCPUs (Intel Xeon).", "Our DFT code, r²SCAN single point with band energies (32 atoms, 64 k-points, bands at 4 k-points): 14 s on 16 vCPUs (Intel Xeon).", "Our DFT code, r²SCAN DFPT Γ-point phonons, permittivity and Born charges with their ground state (32 atoms, 36 k-points, further k-points of its own for the field's response): 78 s on 16 vCPUs (AMD EPYC).", "pydefect, finite-size charge corrections, 12 runs: 2 to 5 s each on 4 vCPUs, summing to 35 s.", "Its runs, timed or not, include those on the perfect crystal, and any on an element, but not those behind its hull of competing phases."]}}